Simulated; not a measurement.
{"formula": "Ag2WO4", "space_group": "Pnnm", "property": "the electronic and static permittivities, Born charges and optical vibrations at Γ", "method": {"name": "the dielectric response, starting from the crystal as relaxed in HSE06+D3", "program": "our DFT code", "run_in": "HSE06+D3", "as_run": ["Our DFT code calculated the response to a field and the vibrations at Γ by perturbation theory in HSE06+D3, for the relaxed crystal. The force constants come from a coarser k-mesh than usual, and are corrected by the change that r²SCAN shows between the two."], "by_quantity": ["birefringence: HSE06+D3, of the electrons alone, at long wavelengths; in size", "refractive index: HSE06+D3, of the electrons alone, at long wavelengths"], "in_general": "Perturbation theory gives the electronic permittivity and, except in most magnets, the Born charges. Where it can't take the ground state's functional, another stands in. Harmonic vibrations give the ions' part. Against measurements, r²SCAN's electronic permittivity was typically 5% off (HSE06's 2%), at worst 31% high or 66% low, and the top frequency 3%. Across 120 crystals, r²SCAN's static permittivity was typically 4% off below 20, and 21% above. Our DFT code gives the electrons' response and force constants. A repeat uses VASP. Our own scripts take slopes where runs give only forces or Berry phases, impose symmetry and sum rules, find the modes, and apply Gonze and Lee's formulas."}, "notes": ["Our DFT code calculated the response to a field and the vibrations at Γ by perturbation theory in HSE06+D3, for the relaxed crystal. The force constants come from a coarser k-mesh than usual, and are corrected by the change that r²SCAN shows between the two."], "caution": "Some of these results are doubtful; see the notes after them.", "values": {"electronic_permittivity": 4.57, "static_permittivity": null, "refractive_index": 2.137, "birefringence": 0.096, "lowest_optical_vibration_at_Γ_in_cm⁻¹": -38, "highest_vibration_at_Γ_without_the_longitudinal_shift_in_cm⁻¹": 933, "highest_vibration_at_Γ_with_the_longitudinal_shift_in_cm⁻¹": 938}, "structure": {"cell": {"a": 6.029, "b": 10.316, "c": 12.167}, "sites": [["Ag", "2a", 0, 0, 0], ["Ag", "2c", 0, 0.5, 0], ["Ag", "4e", 0, 0, 0.2994], ["Ag", "8h", 0.0063, 0.2448, 0.1627], ["W", "4f", 0, 0.5, 0.357], ["W", "4g", 0.4957, 0.7336, 0], ["O", "4g", 0.279, 0.3774, 0], ["O", "4g", 0.3407, 0.9152, 0], ["O", "8h", 0.1718, 0.1801, 0.3879], ["O", "8h", 0.175, 0.647, 0.3909], ["O", "8h", 0.187, 0.4222, 0.2667]], "relaxed_in": "HSE06+D3", "starting_structure": "a calculated one from the Materials Project"}, "notes_on_the_results": {"notes": ["Electronic permittivity ε∞, with the ions held: 4.82 along a, 4.49 along b and 4.40 along c, with a mean of 4.57. Well below the gap and above the vibrations, the mean gives a refractive index of 2.137, and the birefringence is 0.096.", "Born charges in e, as means over directions, with their range over an element's sites: Ag +1.33 to +1.47, W +5.87 to +5.96, O −2.41 to −2.03.", "The static permittivity is too unsure to count as a result. A vibration at Γ is imaginary, at 38i cm⁻¹, so in HSE06+D3 the crystal would distort, unless zero-point motion or heat holds it. The ions' response holds only at a minimum. Moving the atoms along the vibration at 38i cm⁻¹ would lower the space group to P2_1/c. As calculated, the static permittivity would be 13.3 along a, 34.9 along b and 23.9 along c, with a mean of 24.1.", "Optical vibrations at Γ, without the longitudinal shift, run from 38i to 933 cm⁻¹, and number 165. Other imaginary ones lie at 18i cm⁻¹. The lowest one's kinetic energy is 38% O, 32% Ag and 30% W, and the highest one's 96% O. With the field that a long polar wave brings, the highest frequency in any direction is 938 cm⁻¹.", "By site, the lowest vibration's kinetic energy is 24% Ag3, 17% O5, 17% W2, 15% O3 and 14% W1."], "on_the_method": {"caveats": ["The static permittivity is too unsure to count as a result. A vibration at Γ is imaginary, at 38i cm⁻¹, so in HSE06+D3 the crystal would distort, unless zero-point motion or heat holds it.", "Other imaginary ones lie at 18i cm⁻¹."]}}, "run_times": {"this_calculation": ["Our DFT code, HSE06+D3 DFPT Γ-point phonons with their ground state (56 atoms, 8 k-points): 64 min on 32 vCPUs (AMD EPYC).", "Our DFT code, r²SCAN DFPT Γ-point phonons with their ground state, 2 runs (56 atoms): 5.6 min (8 k-points) and 43 min (24 k-points) on 16 vCPUs.", "Our DFT code, HSE06 single point (56 atoms, 8 k-points): 68 s on 16 vCPUs (AMD EPYC).", "Our DFT code, HSE06 DFPT permittivity and Born charges with their ground state (56 atoms, 8 k-points): 58 min on 32 vCPUs (Intel Xeon).", "Together these used 78 vCPU-hours."]}}